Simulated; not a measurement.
{"formula": "Pr3RuO7", "space_group": "Amm2", "property": "lattice thermal conductivity", "of": {"temperature_K": 600}, "method": {"name": "the phonons' Boltzmann equation by relaxation times, with three-phonon and isotope scattering but none by spins, and wave-like tunnelling between branches, on forces from r²SCAN", "program": "Our DFT code and phono3py 4.13, with our own scripts for the force constants", "known_error": "In our tests near 300 K, some in PBEsol, crystals that were too anharmonic for this method or had imaginary modes came out at 0.3 to 4 times the measured value."}, "notes": ["Wavevectors q are in the reciprocal axes of the conventional cell.", "Our tests of these vibrations against measurement had no crystal with a partly filled 4f shell in the core.", "The remaining notes are on the crystal's structure and ground state.", "Pr is calculated as trivalent, with its 4f electrons held in the core, so their moment and levels are left out. Its PAW file is pslibrary's, regenerated with an added f projector that was set by agreement with VASP.", "Pr's filled 4f level can really lie above the anions' bands, and narrow the gap greatly.", "r²SCAN can choose the wrong magnetic order, or give one to a crystal that really has none."], "caution": "Some of these results are doubtful; see the notes after them.", "values": {"conductivity_W_per_m_K": null}, "structure": {"cell": {"a": 7.563, "b": 11.047, "c": 7.537}, "sites": [["Pr", "4c", 0.2476, 0, 0], ["Pr", "4d", 0, 0.2177, 0.3402], ["Pr", "4e", 0.5, 0.2241, 0.7189], ["Ru", "4c", 0.2515, 0, 0.533], ["O", "2a", 0, 0, 0.4578], ["O", "2b", 0.5, 0, 0.6184], ["O", "4d", 0, 0.1329, 0.058], ["O", "4e", 0.5, 0.1306, 0], ["O", "8f", 0.2107, 0.124, 0.7196], ["O", "8f", 0.2938, 0.1259, 0.3618]], "relaxed_in": "r²SCAN", "starting_structure": "a measured one from the Crystallography Open Database"}, "ground_state": {"method": "r²SCAN", "program": "our DFT code", "energy_above_hull_meV_per_atom": 0, "magnetic_order_without_4f_moments": "antiferromagnetic"}, "notes_on_the_results": {"notes": ["The conductivity isn't settled, since the fitted force constants give imaginary phonons, among them one of 7i cm⁻¹ at q = (0, 0, 1/2) (in the Brillouin zone of Amm2), moving the atoms mostly along c, with 75% of its kinetic energy on Pr (70% on Pr1) and 17% on O (11% on O6), which may be the fit's error or a real instability.", "With the imaginary modes simply left out, phono3py gives 1.4 W/(m K) at 600 K, as a mean over directions, with principal values from 1.2 to 1.6. That is by relaxation times and tunnelling, and without four-phonon scattering. It may be far off, and counts as no value. In our test in DFT, five real crystals with modes of up to 110i cm⁻¹ came out at 0.3 to 1.9 times their measured conductivities.", "The forces are those of the antiferromagnetic state that was calculated, at 0 K. Its spins then have less symmetry than the crystal, so the fit averages the force constants over their domains, and misses the harmonic forces by 0.3%. Heat that the spins carry is left out, and so is their scattering of phonons. That scattering would lower the lattice's part, above all where the spins are disordered. In our test at 300 K, MnF₂, MnO and MnTe, and NiO and Fe₂O₃ with a U, came out at 0.7 to 1.4 times their measured conductivities, but Cr₂O₃ at 3.4 times.", "The 4f levels that are held in the core, which scatter phonons in a real crystal, are left out. An element's sites are numbered in the order in which the structure lists them.", "Its harmonic spectrum, by frozen waves, leaves it unsettled whether any mode is imaginary. The lowest came out at 7i cm⁻¹ at q = (0, 0, 1/2).", "The remaining notes are on the crystal's structure and ground state.", "The crystal's relaxation began in space group Cmcm with 22 atoms in the primitive cell, and didn't keep that symmetry.", "The pattern of the opposed spins is in doubt, since the order that was lowest in rougher runs seems to lack a change of structure by which the ground state gained.", "Without a U, the gap in r²SCAN of a compound with moments on an open d shell can be several times too narrow.", "The ground state leaves out spin–orbit coupling, which is strong on Ru, and can change or remove the moments, and with them the order and any gap."]}, "run_times": {"this_property": ["Drawing of randomly displaced supercells: 3 s on 4 vCPUs (AMD EPYC).", "Our DFT code, r²SCAN single point, 40 runs (spin-polarised): from 52 s (132 atoms, 4 k-points) to 4.6 min (220 atoms, 2×2×2 k-mesh) on 16 vCPUs (AMD EPYC), summing to 89 min.", "Our DFT code, PBEsol+U single point, 2 runs (44 atoms, spin-polarised): 41 s (18 k-points) and 52 s (75 k-points) on 16 vCPUs (AMD EPYC).", "Our DFT code, PBEsol+U relaxation (44 atoms, 18 k-points, spin-polarised, 8 steps): 2.7 min on 16 vCPUs (AMD EPYC).", "Our DFT code, PBEsol+U single point with band energies, 2 runs (44 atoms, 75 k-points, spin-polarised): 2.0 min (bands at 32 k-points) and 3.9 min (bands at 61 k-points) on 16 vCPUs (AMD EPYC).", "Our DFT code, PBEsol+U DFPT permittivity and Born charges with their ground state (44 atoms, 36 k-points, spin-polarised): 45 min on 32 vCPUs (Intel Xeon).", "phono3py, harmonic phonons, after a fit of force constants to given forces (22 atoms, 250 q-points): 2.0 min on 16 vCPUs (AMD EPYC).", "phono3py, phonon Boltzmann transport by relaxation times with three-phonon scattering, after a fit of force constants to given forces (22 atoms, 250 q-points): 3.9 min on 16 vCPUs (AMD EPYC).", "Together these used 52 vCPU-hours."]}}